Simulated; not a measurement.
{"formula": "Ca3Mg3InGa2", "space_group": "P-62m", "property": "plasma frequency and Fermi velocity", "method": {"name": "r²SCAN", "program": "The DFT code and BoltzTraP2 26.3.1", "known_error": "In our tests on 28 metals, its plasma frequencies missed the measured ones by 13% in the median and were mostly too high, most of all in the magnets Fe and FeSn, at 1.7 and 2.6 times the measured."}, "notes": ["BoltzTraP2 interpolated the bands from 528 irreducible k-points. The sums over the Fermi surface are at 300 K, without spin–orbit coupling. The plasma frequency is Drude's, unscreened. All electrons are taken to have one mean free path λ, which isn't calculated. Correlations that make electrons heavier are left out."], "structure": {"cell": {"a": 7.941, "c": 4.158}, "sites": [["Ca", "3f", 0.4138, 0, 0], ["Mg", "3g", 0.737, 0, 0.5], ["In", "1a", 0, 0, 0], ["Ga", "2d", "1/3", "2/3", 0.5]], "relaxed_in": "r²SCAN", "starting_structure": "a calculated one from the Open Quantum Materials Database"}, "values": {"plasma_frequency_eV": 3.91, "rms_fermi_velocity_1e5_m_per_s": 5.5, "resistivity_times_mean_free_path_1e-16_ohm_m2": 19.5, "lowest_plasma_frequency_eV": 2.8, "highest_plasma_frequency_eV": 5.5, "resistivity_times_mean_free_path_along_best_axis_1e-16_ohm_m2": 11.1, "resistivity_times_mean_free_path_along_worst_axis_1e-16_ohm_m2": 31.3}, "ground_state": {"method": "r²SCAN", "program": "dft", "energy_above_hull_meV_per_atom": 14, "magnetic_order": "none"}, "notes_on_the_results": {"notes": ["The plasma frequency is 2.80 eV in the ab plane and 5.50 along c, with a root mean square of 3.91. On their own k-mesh, these sums have 0.49 states per eV and atom at the Fermi level.", "The resistivity times λ is 31.3 × 10⁻¹⁶ Ω m² in the ab plane and 11.1 along c, with a harmonic mean of 19.5."]}, "run_times": {"this_property": ["r²SCAN single point with band energies (9 atoms, 250 k-points, bands at 42 k-points): 18 s on 4 vCPUs (AMD EPYC).", "r²SCAN single point with band energies, 6 runs (9 atoms, 250 k-points): from 11 s (bands at 108 k-points) to 21 s (bands at 320 k-points) on 16 vCPUs (AMD EPYC), summing to 1.7 min.", "BoltzTraP2, band interpolation and Boltzmann transport, 4 runs (9 atoms, 6 bands): from 6 s (42 irreducible k-points) to 8 s (228 irreducible k-points) on 4 vCPUs (AMD EPYC), summing to 27 s.", "Together these used 30 vCPU-minutes."]}}